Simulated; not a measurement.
{"formula": "Zn2In2Ga3", "space_group": "C2/m", "property": "optical response and colour of a metal", "method": {"name": "r²SCAN", "program": "dft", "known_error": "In our tests on 21 metals, its reflectance near 633 nm missed the measured one by 4 percentage points in the median, but by 19 to 28 in copper, TiN and AuAl₂, and in an earlier test by 38 in VN."}, "notes": ["The spectrum is that of independent particles, without local fields or spin–orbit coupling. The free electrons' damping isn't calculated, but taken as 0.1 eV. The transitions between bands are smeared by 0.1 eV, and their lifetimes, which would smooth peaks and dips, are left out.", "A reflectance is a flat surface's at normal incidence, and the colour is that of its mirror reflection in daylight. They and ε are means over polarisations. The film is free-standing and has that mean ε, and the sunlight is AM1.5G. The sphere is far smaller than the wavelength, and a value for a range is a mean over photon energy.", "The lowest plasmon is taken as the first energy at which ε₁ rises through zero with an ε₂ under 2, or under 5 if that zero is sharp. The strongest peak of energy loss can lie far higher. Over 8 eV ε₁ often grazes zero, so the plasmon can be many eV wide, and another zero could have counted. Its energy hasn't been tested against measurement."], "values": {"unscreened_plasma_energy_of_free_electrons_eV": 8.89, "least_unscreened_plasma_energy_over_polarisations_eV": 7.63, "polarisation_of_plasmon_and_onset": "in the direction in which the crystal conducts best", "lowest_plasmon_eV": 12.42, "interband_onset_eV": null, "reflectance_percent": {"450 nm": 89, "550 nm": 88, "633 nm": 88, "650 nm": 87}, "permittivity_at_633_nm": {"ε1": -47, "ε2": 25}, "interband_ε2": {"0.5 eV": 165, "0.75 eV": 123, "1 eV": 85, "1.25 eV": 59, "1.5 eV": 43, "2 eV": 23, "3 eV": 6.5, "5 eV": 1.3}, "plasmonic_quality_−ε1/ε2_at_633_nm": 1.8, "colour_CIELAB": {"L*": 95, "a*": 0, "b*": 0, "C*": 0}, "sunlight_absorbed_by_an_opaque_piece_percent": 12, "daylight_through_a_10_nm_film_percent": 10, "width_of_hyperbolic_range_eV": 0.0, "absorption_of_a_small_sphere_in_water_um2_per_um3": {"400 to 700 nm": 3.6, "700 to 1350 nm": 1.0}, "mean_interband_ε2_from_800_to_2500_nm": 91}, "structure": {"cell": {"a": 9.848, "b": 3.96, "c": 7.014, "beta": 94.36}, "sites": [["Zn", "4i", 0.0808, 0, 0.6461], ["In", "4i", 0.3639, 0, 0.6686], ["Ga", "2a", 0, 0, 0], ["Ga", "4i", 0.3226, 0, 0.1143]], "relaxed_in": "r²SCAN", "starting_structure": "a calculated one from the Alexandria database"}, "ground_state": {"method": "r²SCAN", "program": "dft", "energy_above_hull_meV_per_atom": 98, "magnetic_order": "none"}, "notes_on_the_results": {"notes": ["The free electrons' plasma energy is 8.89 eV (9.7 along b, 9.3 at 15° from a and 7.6 at 19° from c). The plasmon is given for light polarised in the direction in which the crystal conducts best. With the transitions between bands, the lowest plasmon lies at 12.42 eV, where that polarisation's ε₁ rises through zero and ε₂, with the free electrons' part, is 0.23.", "For light polarised in the direction in which the crystal conducts best, the ε₂ of the transitions between bands is already over 1 at 0.3 eV, the lowest energy that is looked at, so no onset is given. A clear window, in which it stays under 1 just above the plasmon, is looked for only where the plasmon lies under 5 eV.", "At 633 nm, depending on the polarisation, the reflectance runs from 85 to 90%, a contrast of 5 points.", "The absorption of a small sphere of it in water has no strong, clear peak between 0.5 and 5 eV, but rises to 46 μm² per μm³ by 5 eV. The sphere's plasmon needs ε₁ near −3.5 and a small ε₂."]}, "run_times": {"this_property": ["r²SCAN single point with independent-particle optics (7 atoms, 432 k-points, 216-point k-mesh for the optics, 87 bands, k·p interpolation between the k-points): 2.0 min on 4 vCPUs (AMD EPYC)."]}}